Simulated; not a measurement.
{"formula": "Pd4PtBi2", "space_group": "C2/m", "property": "plasma frequency and Fermi velocity", "method": {"name": "r²SCAN", "program": "The DFT code and BoltzTraP2 26.3.1", "known_error": "In our tests on 28 metals, its plasma frequencies missed the measured ones by 13% in the median and were mostly too high, most of all in the magnets Fe and FeSn, at 1.7 and 2.6 times the measured."}, "notes": ["BoltzTraP2 interpolated the bands from 1231 irreducible k-points. The sums over the Fermi surface are at 300 K, without spin–orbit coupling. The plasma frequency is Drude's, unscreened. All electrons are taken to have one mean free path λ, which isn't calculated. Correlations that make electrons heavier are left out."], "structure": {"cell": {"a": 9.307, "b": 3.959, "c": 8.006, "beta": 116.46}, "sites": [["Pd", "4i", 0.2422, 0, 0.8683], ["Pd", "4i", 0.2533, 0, 0.3768], ["Pt", "2a", 0, 0, 0], ["Bi", "4i", 0.4975, 0, 0.7371]], "relaxed_in": "r²SCAN", "starting_structure": "a calculated one from the Alexandria database"}, "values": {"plasma_frequency_eV": 4.23, "rms_fermi_velocity_1e5_m_per_s": 5.77, "resistivity_times_mean_free_path_1e-16_ohm_m2": 17.3, "lowest_plasma_frequency_eV": 3.61, "highest_plasma_frequency_eV": 5.23, "resistivity_times_mean_free_path_along_best_axis_1e-16_ohm_m2": 12.3, "resistivity_times_mean_free_path_along_worst_axis_1e-16_ohm_m2": 22.5}, "ground_state": {"method": "r²SCAN", "program": "dft", "energy_above_hull_meV_per_atom": 56, "magnetic_order": "none"}, "notes_on_the_results": {"notes": ["The plasma frequency is 5.23 eV at 4° from the normal to the bc plane, 3.66 along b and 3.61 at 4° from c, with a root mean square of 4.23. On their own k-mesh, these sums have 0.39 states per eV and atom at the Fermi level.", "The resistivity times λ is 12.3 × 10⁻¹⁶ Ω m² at 7° from the normal to the bc plane, 20.9 along b and 22.5 at 7° from c, with a harmonic mean of 17.3."]}, "run_times": {"this_property": ["r²SCAN single point with band energies, 5 runs (7 atoms, 400 k-points): from 11 s (bands at 182 k-points) to 20 s (bands at 1,231 k-points) on 16 vCPUs, summing to 71 s.", "BoltzTraP2, band interpolation and Boltzmann transport, 3 runs (7 atoms, 5 bands): from 5 s (182 irreducible k-points) to 8 s (1,231 irreducible k-points) on 4 vCPUs (Intel Xeon), summing to 18 s.", "Together these used 20 vCPU-minutes."]}}